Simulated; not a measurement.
{"formula": "CsTi3Bi5", "space_group": "P6/mmm", "property": "relaxed structure and formation energy", "method": {"name": "r²SCAN+rVV10", "program": "our DFT code", "known_error": "On compounds with a large volume per atom in our tests, it missed measured formation enthalpies by 0.06 eV per atom and volumes by 1.7% on average. Its competing phases and elements may have used any of our builds. Put on one zero, their energies agreed within 0.13 meV per atom in nine of ten, but about one magnetic run in fifty ended in another state."}, "notes": ["A learned potential took the relaxation's first steps, and DFT finished it. No distortion of lower symmetry was looked for, except any that an order of spins or orbitals brings, so the crystal may be unstable against one.", "The values with spin–orbit coupling rest on a further run, with no atom moved. All the others leave it out. In our tests on six compounds, our DFT code and VASP differed by 0.01 eV per atom on average in the coupling's effect on the formation energy.", "The hull is built from a list of measured and predicted phases of these elements, in the same method. Most of those were relaxed by a learned potential and then loosely by DFT, which in a few left the potential's cell as it was.", "In our tests the cohesive energies of 22 transition metals missed by 0.4 eV per atom on average, and a compound carries its elements' errors in proportion.", "Without spin–orbit coupling, which lowers free atoms of Tl, Pb, Bi and Po, the cohesive energy is too high.", "The states at the Fermi level are averaged over about 0.1 eV.", "A label such as Bi1 counts that element's sites, in the structure's order.", "Our list of phases has no other structure of this formula, so none was compared."], "values": {"formation_energy_eV_per_atom": -0.393, "energy_above_hull_meV_per_atom": 0, "cohesive_energy_eV_per_atom": 3.53, "band_gap_eV": 0.0, "states_at_fermi_level_per_eV_per_atom": 0.51, "unenhanced_sommerfeld_coefficient_mJ_per_K2_per_mol_of_atoms": 1.21, "density_g_per_cm3": 8.07, "volume_Å3_per_atom": 30.23, "magnetic_order": "none", "formation_energy_with_spin_orbit_eV_per_atom": -0.376, "band_gap_with_spin_orbit_eV": 0.0, "states_at_fermi_level_with_spin_orbit_per_eV_per_atom": 0.6, "dimensions_of_bonding": 3, "is_polar": false, "nearest_neighbours_Å": {"Ti–Bi": 2.89, "Ti–Ti": 2.89, "Cs–Bi": 4.04}, "neighbours": {"Cs": "14 Bi (12 at 4.04 and 2 at 4.70 Å)", "Ti": "4 Ti at 2.89 Å and 6 Bi (2 at 2.89 and 4 at 2.94 Å)", "Bi1": "6 Ti at 2.89 Å, 12 Bi at 4.13 Å and 2 Cs at 4.70 Å", "Bi2": "3 Ti at 2.94 Å, 3 Bi at 3.34 Å and 3 Cs at 4.04 Å"}, "lowest_mixture_of_other_formulas": [{"formula": "CsTi3Bi4", "space_group": "Fmmm", "share_of_atoms": 0.889, "formation_energy_eV_per_atom": -0.391, "structure_is_by_analogy": true}, {"formula": "Bi", "share_of_atoms": 0.111}], "energy_above_that_mixture_meV_per_atom": -46}, "structure": {"cell": {"a": 5.782, "c": 9.396}, "sites": [["Cs", "1a", 0, 0, 0], ["Ti", "3g", 0.5, 0, 0.5], ["Bi", "1b", 0, 0, 0.5], ["Bi", "4h", "1/3", "2/3", 0.2419]], "relaxed_in": "r²SCAN+rVV10", "before_relaxation": {"source": "a calculated one from the Open Quantum Materials Database", "space_group": "P6/mmm", "cell": {"a": 5.799, "c": 9.372}, "sites": [["Cs", "1a", 0, 0, 0], ["Ti", "3g", 0.5, 0, 0.5], ["Bi", "1b", 0, 0, 0.5], ["Bi", "4h", "1/3", "2/3", 0.2387]]}}, "notes_on_the_results": {"notes": ["The formation energy is relative to bcc Cs, ω-Ti (lower in r²SCAN+rVV10 than its usual form) and rhombohedral Bi.", "The relaxed crystal is itself among the listed phases, one from OQMD.", "No lower state came from starting with parallel or opposed spins."]}, "run_times": {"relaxation_and_ground_state": ["The learned potential PET-MAD, first guess at the structure, which DFT may not use (9 atoms): 19 s on 4 vCPUs (AMD EPYC).", "Our DFT code, r²SCAN+rVV10 single point, 6 runs (9 atoms): from 5 s (144 k-points, light settings) to 21 s (144 k-points, spin-polarised, light settings) on 4 vCPUs, summing to 91 s.", "Our DFT code, r²SCAN+rVV10 single point, 4 runs (spin-polarised, light settings): from 11 s (9 atoms, 144 k-points) to 24 s (18 atoms, 72 k-points) on 16 vCPUs, summing to 73 s.", "Our DFT code, r²SCAN+rVV10 relaxation (9 atoms, 196 k-points, 5 steps): 42 s on 4 vCPUs (Intel Xeon Platinum 8259CL).", "Our DFT code, r²SCAN+rVV10 single point with band energies (9 atoms, 245 k-points, bands at 90 k-points): 26 s on 4 vCPUs (Intel Xeon 6975P-C).", "Our DFT code, r²SCAN+rVV10 single point with density of states (9 atoms, 75 k-points, 600-point k-mesh for the density of states): 22 s on 4 vCPUs (Intel Xeon Platinum 8259CL).", "Our DFT code, r²SCAN+rVV10+SOC single point with density of states (9 atoms, 75 k-points, 600-point k-mesh for the density of states): 9 s on 16 vCPUs (AMD EPYC).", "Together these used 35 vCPU-minutes."]}}